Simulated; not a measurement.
{"material": "Nb on InP(110)", "family": "semiconductors under one contact", "design": {"semiconductor": "InP", "face": "(110)", "contact": "Nb"}, "name": "Nb on InP(110)", "semiconductor": "InP", "semiconductor_face": "(110)", "contact": "Nb", "contact_structure": "bcc", "contact_space_group": "Im-3m", "spin": "none, so any magnetic order is left out", "terminating_element": null, "segregated_element": null, "method": "Periodic cells of alternating semiconductor and contact, each with two interfaces and its own orientation of the contact, which takes the strain. The learned potential PET-MAD chose each cell's endings and arrangement. Our DFT code then relaxed all but the semiconductor's middle in r²SCAN (PAW, 480 eV). A barrier joins r²SCAN's Fermi level to the bulk's HSE06 band edges through the electrostatic potential in that middle, with spin–orbit coupling in the valence edge. It and the interface energy are means of the cell's two interfaces. The interface energy is against the bulk semiconductor and the strained contact, whose strain energy is the learned potential's, at the chemical potentials given, which are in the middle of any range that is left free, and against the pure element for any added atoms. That with no reservoir has each cell at the potentials that favour it least, of those that the two crystals allow. A relaxation has settled once its forces are under 0.12 eV/Å and the next step promises under 0.03 eV, or once they are under 0.35 eV/Å and two steps have gained under 0.03 eV.", "check_against_measurements": {"summary": "The calculated electron barriers were compared with 84 published values, for cleanly laid metals and a few silicides on 16 semiconductors, and their difference between two semiconductors under one contact was 0.42 eV off (root mean square), or 0.38 eV without two partly finished cases. Diamond, SiC, GaN and ZnO were then set aside, as their barriers had been 0.6 to 1.2 eV off in separate checks of changing the contact, and on the other eleven it was 0.30 eV off, against 0.58 eV for predicting none, with barriers that were 0.16 eV too low on average, and nearly 0.4 eV on ZnS, ZnTe and CdTe. The difference between two contacts on one III–V crystal was worse than predicting none, and so was that between two nitrides or other such compounds on Si or Ge. On Ge, counting a later comparison, six of the seven contacts that were calculated under 0.35 eV measure 0.49 to 0.60. The ordered alloys, InAs, GaSb, AlSb, AlP, BP, BAs, BeTe, CdSe, the polar faces of CdS, compound contacts on any of these but Si and Ge, hole barriers, interface energies and the effect of changing the face are unchecked.", "properties": {"electron barrier": {"bar": "missed, with an error in a change of 0.42 eV, against a bar of 0.40 and 1.50 for predicting no change, once two partly finished cases are counted", "least_change_taken_as_resolved": "0.45 eV"}}, "failed": {"a barrier's change between two contacts on one III–V crystal": "an error in a change of 0.22 eV, against a bar of 0.40 and 0.17 for predicting no change", "a barrier's change between two nitrides or other such compounds on Si or Ge": "an error in a change of 0.36 eV, against a bar of 0.40 and 0.26 for predicting no change"}}, "notes": ["every interface is clean and at 0 K; the search lets the outer 3 to 4 Å of each crystal mix, which for a reactive metal can take up most or all of the contact, as that may be only 11 Å thick", "the search is short and can miss the lowest arrangement, and the barriers have no image lowering or band bending", "the k-mesh is shifted to leave out the zone's centre, so states at a band's very edge aren't sampled; a negative barrier means that the Fermi level lies in the band, and its size is rough", "VASP supplied the band edges' small steps from the k-mesh to the true extrema, and the spin–orbit shift"], "caution": "Some of these results are doubtful; see the notes after them.", "electron_barrier_eV": 0.44, "hole_barrier_eV": 0.9, "hse06_band_gap_eV": 1.34, "interface_energy_J_per_m2": -0.69, "interface_energy_with_no_reservoir_J_per_m2": -0.53, "values_are": "means over the cells", "cells_without_a_result": 0, "barrier_standard_error_eV": 0.23, "barrier_standard_error_is": "from the difference between a cell's two interfaces", "chemical_potentials_against_the_elements_eV": {"In": -0.38, "P": -0.38, "Nb": 0.0}, "cells": [{"contact_face": "(100)", "contact_strains_percent": [3.2, -2.7], "area_angstrom2": 98.6, "formula": "In42Nb74P47", "electron_barrier_eV": 0.44, "hole_barrier_eV": 0.9, "interface_energy_J_per_m2": -0.69, "rough_electron_barriers_at_the_semiconductors_upper_and_lower_faces_from_the_field_in_its_middle_eV": [0.21, 0.67], "depth_of_the_deepest_atom_whose_bonding_differs_from_the_bulks_angstrom": 4.1, "k_mesh": [4, 4, 1], "largest_force_eV_per_angstrom": 0.093, "relaxation_settled": true, "thickest_mixed_layer_angstrom": 2.0, "contact_atoms": 74, "contact_atoms_over_3.6_angstrom_from_the_semiconductors": 36, "structure_from_the_learned_potential": {"lattice_angstrom": [[8.349, 5.904, 0.0], [-8.349, 5.904, 0.0], [-1.318, -4.395, 35.723]], "species": ["Nb", "Nb", "Nb", "Nb", "Nb", "Nb", "Nb", "Nb", "Nb", "Nb", "Nb", "Nb", "Nb", "Nb", "Nb", "Nb", "Nb", "Nb", "P", "P", "P", "P", "P", "P", "P", "P", "In", "In", "In", "In", "In", "P", "P", "In", "In", "P", "In", "P", "In", "In", "In", "In", "P", "P", "P", "P", "In", "In", "In", "In", "P", "P", "P", "P", "In", "In", "In", "In", "P", "P", "P", "P", "In", "In", "In", "In", "P", "P", "P", "P", "In", "In", "In", "In", "P", "P", "P", "P", "In", "In", "In", "In", "P", "P", "P", "P", "In", "In", "P", "P", "P", "In", "In", "P", "In", "In", "In", "In", "Nb", "Nb", "In", "In", "P", "P", "P", "P", "P", "P", "P", "Nb", "Nb", "Nb", "Nb", "Nb", "Nb", "Nb", "Nb", "Nb", "Nb", "Nb", "Nb", "Nb", "Nb", "Nb", "Nb", "Nb", "Nb", "Nb", "Nb", "Nb", "Nb", "Nb", "Nb", "Nb", "Nb", "Nb", "Nb", "Nb", "Nb", "Nb", "Nb", "Nb", "Nb", "Nb", "Nb", "Nb", "Nb", "Nb", "Nb", "Nb", "Nb", "Nb", "Nb", "Nb", "Nb", "Nb", "Nb", "Nb", "Nb", "Nb", "Nb", "Nb", "Nb"], "cartesian_positions_angstrom": [[3.866, 5.366, -13.611], [-0.768, 4.714, -13.609], [-3.546, 6.675, -13.613], [-2.615, 2.102, -13.608], [-1.717, 9.311, -13.595], [0.159, 0.133, -13.613], [1.077, 7.332, -13.59], [-5.414, 4.055, -13.602], [2.02, 2.746, -13.556], [-5.836, 6.3, -11.918], [-0.308, 2.445, -11.875], [3.408, 7.662, -11.841], [6.209, 5.712, -11.828], [-1.244, 6.999, -11.817], [1.55, 5.039, -11.815], [4.345, 3.058, -11.813], [0.62, 9.646, -11.812], [-3.072, 4.386, -11.812], [-2.613, 2.08, -10.95], [1.079, 7.321, -10.94], [-1.691, 9.314, -10.94], [3.859, 5.368, -10.949], [-3.583, 6.68, -10.937], [0.219, 0.208, -10.929], [-5.391, 4.057, -10.917], [-0.737, 4.712, -10.907], [2.045, 2.648, -9.863], [1.14, 9.28, -8.817], [-3.39, 9.35, -8.792], [-2.28, 3.807, -8.706], [-0.094, 5.745, -7.501], [-6.147, 7.403, -7.455], [-2.062, 7.567, -7.399], [4.262, 5.9, -7.406], [-8.222, 5.853, -7.4], [-1.984, 1.538, -7.363], [-4.002, 5.876, -7.364], [2.043, 7.332, -7.334], [-2.087, 8.855, -5.218], [2.087, 2.952, -5.218], [2.087, 8.855, -5.218], [-2.087, 2.952, -5.218], [-4.174, 4.428, -5.218], [0.0, 10.331, -5.218], [0.0, 4.428, -5.218], [4.174, 4.428, -5.218], [0.0, 0.0, -3.131], [4.174, 5.904, -3.131], [-4.174, 5.904, -3.131], [0.0, 5.904, -3.131], [-2.087, 7.38, -3.131], [-6.262, 7.38, -3.131], [2.087, 7.38, -3.131], [6.262, 7.38, -3.131], [2.087, 2.952, -1.044], [-2.087, 2.952, -1.044], [-2.087, 8.855, -1.044], [2.087, 8.855, -1.044], [0.0, 10.331, -1.044], [4.174, 4.428, -1.044], [-4.174, 4.428, -1.044], [0.0, 4.428, -1.044], [4.174, 5.904, 1.044], [0.0, 5.904, 1.044], [-8.349, 5.904, 1.044], [-4.174, 5.904, 1.044], [-6.262, 7.38, 1.044], [6.262, 7.38, 1.044], [-2.087, 7.38, 1.044], [2.087, 7.38, 1.044], [-2.087, 2.952, 3.131], [2.087, 8.855, 3.131], [2.087, 2.952, 3.131], [-2.087, 8.855, 3.131], [4.174, 4.428, 3.131], [0.0, 4.428, 3.131], [0.0, 10.331, 3.131], [-4.174, 4.428, 3.131], [0.0, 5.904, 5.218], [-4.174, 5.904, 5.218], [4.174, 5.904, 5.218], [0.0, 0.0, 5.218], [6.262, 7.38, 5.218], [2.087, 7.38, 5.218], [-6.262, 7.38, 5.218], [-2.087, 7.38, 5.218], [-2.073, 2.955, 7.339], [2.028, 2.923, 7.347], [-4.322, 4.43, 7.343], [4.356, 4.405, 7.343], [-0.01, 4.592, 7.401], [2.04, 8.463, 7.523], [-2.036, 8.338, 7.586], [0.126, 10.808, 7.607], [6.292, 5.868, 8.883], [-6.158, 6.01, 8.917], [2.792, 5.737, 8.91], [-2.76, 5.768, 9.05], [0.097, 6.49, 9.248], [-0.074, 9.178, 9.417], [-2.507, 2.647, 10.274], [2.006, 3.011, 10.323], [1.228, 7.864, 11.092], [-0.778, 5.093, 11.119], [-1.717, 9.834, 11.117], [-5.376, 4.547, 11.219], [-3.57, 7.19, 11.221], [3.993, 5.907, 11.249], [0.253, 0.691, 11.298], [1.591, 5.527, 11.931], [-1.176, 7.501, 11.971], [6.285, 6.204, 12.127], [0.65, 10.131, 12.122], [-3.078, 4.906, 12.138], [4.38, 3.561, 12.135], [3.475, 8.187, 12.151], [-5.802, 6.783, 12.255], [-0.243, 2.92, 12.25], [1.138, 7.802, 13.779], [-0.709, 5.236, 13.822], [-1.669, 9.805, 13.826], [2.062, 3.254, 13.836], [-2.561, 2.592, 13.849], [3.904, 5.869, 13.874], [-3.487, 7.17, 13.898], [-5.355, 4.551, 13.922], [0.209, 0.62, 13.96], [-0.252, 2.936, 15.503], [1.594, 5.54, 15.437], [3.462, 8.16, 15.472], [-5.823, 6.852, 15.546], [4.37, 3.576, 15.47], [6.234, 6.204, 15.503], [-3.022, 4.882, 15.5], [-1.172, 7.504, 15.425], [0.658, 10.109, 15.482], [0.209, 0.622, 17.205], [2.067, 3.26, 17.176], [3.924, 5.874, 17.151], [-5.351, 4.551, 17.196], [-3.493, 7.189, 17.175], [-1.638, 9.806, 17.161], [-2.566, 2.598, 17.181], [-0.706, 5.223, 17.152], [1.135, 7.838, 17.142], [0.682, 10.14, 18.836], [-5.809, 6.866, 18.842], [4.395, 3.59, 18.815], [3.467, 8.176, 18.816], [-3.023, 4.899, 18.833], [-1.171, 7.522, 18.807], [6.254, 6.21, 18.832], [-0.245, 2.938, 18.833], [1.612, 5.556, 18.808], [1.149, 7.86, 20.497], [-5.351, 4.576, 20.523], [-3.483, 7.204, 20.516], [3.941, 5.887, 20.505], [-2.559, 2.612, 20.529], [-0.707, 5.234, 20.516], [-1.618, 9.829, 20.51], [0.23, 0.634, 20.534], [2.076, 3.272, 20.523]]}, "structure_relaxed_in_r2scan": {"lattice_angstrom": [[8.349, 5.904, 0.0], [-8.349, 5.904, 0.0], [-1.313, -4.421, 35.648]], "species": ["Nb", "Nb", "Nb", "Nb", "Nb", "Nb", "Nb", "Nb", "Nb", "Nb", "Nb", "Nb", "Nb", "Nb", "Nb", "Nb", "Nb", "Nb", "P", "P", "P", "P", "P", "P", "P", "P", "In", "In", "In", "In", "In", "P", "P", "In", "In", "P", "In", "P", "In", "In", "In", "In", "P", "P", "P", "P", "In", "In", "In", "In", "P", "P", "P", "P", "In", "In", "In", "In", "P", "P", "P", "P", "In", "In", "In", "In", "P", "P", "P", "P", "In", "In", "In", "In", "P", "P", "P", "P", "In", "In", "In", "In", "P", "P", "P", "P", "In", "In", "P", "P", "P", "In", "In", "P", "In", "In", "In", "In", "Nb", "Nb", "In", "In", "P", "P", "P", "P", "P", "P", "P", "Nb", "Nb", "Nb", "Nb", "Nb", "Nb", "Nb", "Nb", "Nb", "Nb", "Nb", "Nb", "Nb", "Nb", "Nb", "Nb", "Nb", "Nb", "Nb", "Nb", "Nb", "Nb", "Nb", "Nb", "Nb", "Nb", "Nb", "Nb", "Nb", "Nb", "Nb", "Nb", "Nb", "Nb", "Nb", "Nb", "Nb", "Nb", "Nb", "Nb", "Nb", "Nb", "Nb", "Nb", "Nb", "Nb", "Nb", "Nb", "Nb", "Nb", "Nb", "Nb", "Nb", "Nb"], "cartesian_positions_angstrom": [[3.832, 5.364, -13.588], [-0.784, 4.718, -13.568], [-3.568, 6.682, -13.594], [-2.641, 2.088, -13.59], [-1.73, 9.318, -13.576], [0.154, 0.153, -13.592], [1.066, 7.328, -13.574], [-5.429, 4.055, -13.579], [2.006, 2.753, -13.497], [-5.847, 6.288, -11.919], [-0.343, 2.464, -11.868], [3.388, 7.674, -11.837], [6.191, 5.731, -11.812], [-1.271, 7.017, -11.799], [1.522, 5.082, -11.769], [4.352, 3.076, -11.834], [0.587, 9.669, -11.83], [-3.094, 4.409, -11.803], [-2.648, 2.096, -10.925], [1.058, 7.369, -10.903], [-1.692, 9.34, -10.889], [3.844, 5.37, -10.936], [-3.604, 6.704, -10.916], [0.212, 0.226, -10.908], [-5.416, 4.055, -10.857], [-0.757, 4.724, -10.862], [2.091, 2.661, -9.916], [1.167, 9.307, -8.781], [-3.397, 9.382, -8.772], [-2.245, 3.855, -8.655], [-0.091, 5.818, -7.446], [-6.173, 7.425, -7.507], [-2.073, 7.563, -7.404], [4.269, 5.921, -7.399], [-8.231, 5.864, -7.406], [-1.979, 1.534, -7.376], [-4.031, 5.901, -7.369], [2.062, 7.326, -7.333], [-2.087, 8.855, -5.218], [2.087, 2.952, -5.218], [2.087, 8.855, -5.218], [-2.087, 2.952, -5.218], [-4.174, 4.428, -5.218], [0.0, 10.331, -5.218], [0.0, 4.428, -5.218], [4.174, 4.428, -5.218], [0.0, 0.0, -3.131], [4.174, 5.904, -3.131], [-4.174, 5.904, -3.131], [0.0, 5.904, -3.131], [-2.087, 7.38, -3.131], [-6.262, 7.38, -3.131], [2.087, 7.38, -3.131], [6.262, 7.38, -3.131], [2.087, 2.952, -1.044], [-2.087, 2.952, -1.044], [-2.087, 8.855, -1.044], [2.087, 8.855, -1.044], [0.0, 10.331, -1.044], [4.174, 4.428, -1.044], [-4.174, 4.428, -1.044], [0.0, 4.428, -1.044], [4.174, 5.904, 1.044], [0.0, 5.904, 1.044], [-8.349, 5.904, 1.044], [-4.174, 5.904, 1.044], [-6.262, 7.38, 1.044], [6.262, 7.38, 1.044], [-2.087, 7.38, 1.044], [2.087, 7.38, 1.044], [-2.087, 2.952, 3.131], [2.087, 8.855, 3.131], [2.087, 2.952, 3.131], [-2.087, 8.855, 3.131], [4.174, 4.428, 3.131], [0.0, 4.428, 3.131], [0.0, 10.331, 3.131], [-4.174, 4.428, 3.131], [0.0, 5.904, 5.218], [-4.174, 5.904, 5.218], [4.174, 5.904, 5.218], [0.0, 0.0, 5.218], [6.262, 7.38, 5.218], [2.087, 7.38, 5.218], [-6.262, 7.38, 5.218], [-2.087, 7.38, 5.218], [-2.068, 2.936, 7.371], [2.065, 2.956, 7.349], [-4.29, 4.406, 7.331], [4.353, 4.438, 7.36], [-0.01, 4.601, 7.405], [2.06, 8.484, 7.504], [-2.022, 8.431, 7.567], [0.144, 10.83, 7.629], [6.378, 5.862, 8.916], [-6.125, 6.054, 8.903], [2.782, 5.747, 8.927], [-2.747, 5.798, 8.994], [0.088, 6.445, 9.28], [-0.011, 9.122, 9.41], [-2.516, 2.635, 10.314], [1.99, 3.039, 10.342], [1.147, 7.828, 11.155], [-0.817, 5.088, 11.149], [-1.697, 9.781, 11.081], [-5.396, 4.511, 11.168], [-3.59, 7.199, 11.19], [3.962, 5.903, 11.263], [0.227, 0.71, 11.246], [1.561, 5.527, 11.944], [-1.212, 7.481, 12.024], [6.275, 6.151, 12.084], [0.608, 10.151, 12.117], [-3.123, 4.912, 12.184], [4.398, 3.567, 12.117], [3.408, 8.168, 12.154], [-5.82, 6.755, 12.235], [-0.274, 2.912, 12.276], [1.118, 7.794, 13.81], [-0.743, 5.197, 13.822], [-1.68, 9.801, 13.817], [2.059, 3.228, 13.779], [-2.594, 2.571, 13.801], [3.894, 5.86, 13.865], [-3.519, 7.164, 13.874], [-5.372, 4.525, 13.894], [0.192, 0.631, 13.915], [-0.268, 2.903, 15.467], [1.587, 5.514, 15.423], [3.447, 8.156, 15.469], [-5.824, 6.843, 15.5], [4.378, 3.549, 15.44], [6.222, 6.189, 15.474], [-3.046, 4.871, 15.484], [-1.188, 7.488, 15.416], [0.649, 10.111, 15.458], [0.203, 0.6, 17.148], [2.07, 3.252, 17.126], [3.922, 5.865, 17.114], [-5.365, 4.543, 17.16], [-3.488, 7.18, 17.139], [-1.646, 9.803, 17.12], [-2.588, 2.577, 17.151], [-0.712, 5.195, 17.105], [1.13, 7.806, 17.097], [0.678, 10.122, 18.798], [-5.807, 6.84, 18.812], [4.384, 3.565, 18.769], [3.451, 8.161, 18.789], [-3.034, 4.888, 18.801], [-1.17, 7.503, 18.758], [6.247, 6.198, 18.807], [-0.244, 2.917, 18.797], [1.604, 5.517, 18.766], [1.142, 7.826, 20.443], [-5.361, 4.55, 20.477], [-3.483, 7.181, 20.457], [3.933, 5.862, 20.455], [-2.566, 2.582, 20.483], [-0.721, 5.207, 20.461], [-1.62, 9.812, 20.461], [0.215, 0.617, 20.477], [2.066, 3.242, 20.463]]}}], "notes_on_the_results": {"notes": ["in cell 1 the two interfaces together are rich in the semiconductor's anions, as the search could choose among a face's endings and add atoms; a real contact with fewer to draw on could have another barrier", "in its cell the two crystals have mixed, so the interface isn't abrupt: the barrier there is that of the mixed layer found, and not of the contact's own crystal and face, and the interface energy includes the heat of that reaction, as far as this thin cell and short search let it go", "the search could add or remove atoms at the chemical potentials given, as if from a reservoir, and the interface energy includes what that gained; had the two crystals been their only source, with pure elements left over, the same cells would give −0.53 J/m², or less if those elements reacted in turn"]}, "run_times": ["structure search with the learned potential PET-MAD, 3 runs (82 to 175 atoms): 310 to 1,115 s each on 16 vCPUs (AMD EPYC, Intel Xeon).", "r²SCAN relaxation in our DFT code (163 atoms): 322 s on 16 vCPUs (AMD EPYC).", "r²SCAN single point in our DFT code (163 atoms): 670 s on 60 vCPUs (AMD EPYC)."]}